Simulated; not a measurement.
{"formula": "NbTeSe", "space_group": "R3m", "property": "one free layer's structure and bands, and the energy to peel it off the crystal", "method": {"name": "r²SCAN+rVV10", "program": "dft", "known_error": "Layers with moments or a Hubbard U are all but untested against measurement, and in our tests of r²SCAN+rVV10 on others its exfoliation energies lay within the wide scatter of measurements for three crystals and 35% under the one measurement for a fourth, and of gapless layers only graphene has been compared, whose work function it put 0.3 eV too low."}, "notes": ["The layer is polar, so its work functions are for its lower face and then its upper one, by the heights in its structure.", "The layer's values leave out spin–orbit coupling.", "The free layer keeps the order of spins that it has within the crystal, and no other was tried.", "r²SCAN can give a metal moments that the real one lacks, so the layer's may be false, and so may the bands that it has with them.", "The shortest contact between the crystal's layers is Te–Se.", "The layer was relaxed with about 14 Å of vacuum between its images, keeping its symmetry, and wasn't tested for distortions or unstable vibrations. Its cell is converged to about 0.3% by its stress, with any steps made between relaxations in fixed cells.", "The space group and the ground state are the bulk crystal's, as are the sizes of the errors in the later notes, though their warnings about the method hold for the layer too.", "The remaining notes are on the crystal's structure and ground state.", "r²SCAN+rVV10 can give a metal moments that are too large, or that the real one lacks, and can choose the wrong order."], "caution": "The crystal's structure or ground state is in some doubt; see the notes after the results.", "structure": {"free_layer": {"layer_group_in_its_standard_setting": "p3m1", "cell": {"a": 3.586, "b": 3.586, "gamma": 120.0}, "columns": ["element", "x", "y", "height_Å", "moment_within_its_sphere_μB"], "atoms": [["Nb", 0.0, 0.0, -0.16, 0.59], ["Te", 0.3333, 0.6667, 1.747, -0.03], ["Se", 0.3333, 0.6667, -1.747, 0.03]], "relaxed_in": "r²SCAN+rVV10"}, "bulk_crystal": {"cell": {"a": 3.586, "c": 20.068}, "sites": [["Nb", "3a", 0, 0, 0], ["Te", "3a", 0, 0, 0.4283], ["Se", "3a", 0, 0, 0.2548]], "relaxed_in": "r²SCAN+rVV10", "starting_structure": "a calculated one, made by putting other elements into a structure from the Materials Project or the Crystallography Open Database and relaxing it with the learned potential PET-OMat"}}, "values": {"exfoliation_energy_meV_per_Å2": 23.6, "exfoliation_energy_meV_per_atom": 88, "layer_band_gap_eV": 0.0, "layer_work_function_eV": [5.45, 5.06], "layer_step_in_vacuum_level_eV": 0.39, "layer_magnetic_order": "ferromagnetic", "layer_net_moment_μB_per_formula_unit": 0.98, "layer_thickness_between_outermost_nuclei_Å": 3.49, "layer_strain_when_freed_percent": 0.0, "layer_spacing_in_the_crystal_Å": 6.69, "shortest_contact_between_layers_Å": 3.82}, "ground_state": {"method": "r²SCAN+rVV10", "program": "dft", "energy_above_hull_meV_per_atom": 16, "magnetic_order": "ferromagnetic", "kind_of_order_is_decided_in_this_method": false}, "notes_on_the_results": {"notes": ["The layer's bands touch or nearly do, so in this method any gap is under 0.05 eV.", "The remaining notes are on the crystal's structure and ground state.", "The magnetic order is undecided, since the lowest states are too close to rank with confidence."]}, "run_times": {"this_property": ["r²SCAN+rVV10 single point, 5 runs (3 atoms, 2,560 k-points, spin-polarised): 50 s to 2.2 min each on 16 vCPUs (Intel Xeon), summing to 6.7 min.", "r²SCAN+rVV10 single point, 2 runs (3 atoms, 256 k-points, spin-polarised, cell with vacuum): 31 to 39 s each on 4 vCPUs (Intel Xeon).", "r²SCAN+rVV10 relaxation in a fixed cell, 2 runs (3 atoms, 256 k-points, spin-polarised, cell with vacuum): 20 s (3 steps) and 36 s (5 steps) on 16 vCPUs (Intel Xeon).", "r²SCAN+rVV10 single point with band energies, 2 runs (3 atoms, 256 k-points, spin-polarised, cell with vacuum): 17 s (bands at 117 k-points) and 1.8 min (bands at 440 k-points) on 16 vCPUs (Intel Xeon).", "r²SCAN+rVV10 single point with band energies, 2 runs (3 atoms, 256 k-points, spin-polarised, cell with vacuum): 38 s (bands at 22 k-points) and 46 s (bands at 57 k-points) on 4 vCPUs (Intel Xeon).", "Together these used 2.8 vCPU-hours."]}}